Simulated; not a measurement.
{"material": "amorphous SiO₂/largely crystalline HfO₂ with an oxide layer of 75% Pm and 25% Mg", "family": "dipole layers between amorphous silica and largely crystalline hafnia", "design": {"dopant": "Pm", "codopant": "Mg", "share": 25}, "added_cations_1e14_per_cm2": {"Mg": 1.81, "Pm": 5.44}, "method": "Learned potentials made this structure. NEP89 quenched the two films, and PET-MAD relaxed them, and then, with every mass set to 25 u, melted the middle of the stack at 5000 K, held it at 3200 K for 4.5 ps, cooled it to 1400 K in 9 ps and then to 100 K, and relaxed it. r²SCAN in our DFT code at 500 eV (PAW, Γ point, dipole correction) then relaxed it for up to 12 steps, towards 0.12 eV/Å. Atoms tagged 0 stayed where the potentials put them, and those tagged 2 moved as one body. The undoped stacks' and crystalline oxides' values were calculated beforehand in our DFT code, with the same PAW files. A threshold shift is the vacuum step of a blank, which is the same stack with a layer of HfO₂, less this stack's. The learned potential is poor for open 4f shells, so it melted La in place of Pm, and only the DFT relaxation tells the two apart. There Pm is trivalent, with its 4f electrons held in the core, so their levels are left out of the gap.", "check_against_measurements": "This method missed its check: for six elements, differences between mean shifts were 0.32 V off, where 0.25 was allowed and predicting no change gives 0.44. That supports a large change's direction, and not its size. The other quantities are unchecked. No measured shift was compared for Pm.", "limits": "There is no silicon channel, gate metal or fixed charge, and the layer was put at the interface by hand. The potentials have no explicit long-range electrostatics. PET-MAD's energies favour large dipoles more than r²SCAN's do, so it probably exaggerates differences between layers. The slab's free faces can set its gap. The melt's height is fixed by an assumed volume for each oxide, which the added thickness mostly repeats.", "note": "This is one small glass. Its step scatters from glass to glass by 0.6 to 1.2 V, depending on the layer, so only the mean of many is a prediction. A state's shares are as our DFT code divides it among the atoms, and another division would give other shares.", "caution": "Some of these results are doubtful; see the notes after them.", "zero_of_the_shifts": "The blank only adds HfO₂ to HfO₂, which should shift nothing, yet its vacuum step lies 0.26 ± 0.05 V from that of the stack with no layer, for an unknown cause. So the zero of these shifts is unsure by about that much, and those from the blank were mostly more negative than the measured ones.", "threshold_shift_of_all_cells_V": {"mean": -0.619, "standard_error": 0.078, "cells": 128, "mean_from_the_stack_with_no_layer": -0.355}, "r2SCAN": {"vacuum_step_hafnia_less_silica_eV": -1.86, "slab_gap_eV": 3.713, "highest_filled_state_shares": {"O": 0.95, "Si": 0.03, "Hf": 0.0, "Pm": 0.01, "Mg": 0.01}, "lowest_empty_state_shares": {"O": 0.41, "Si": 0.0, "Hf": 0.57, "Pm": 0.02, "Mg": 0.0}, "threshold_shift_V": 0.477, "largest_force_left_eV_per_angstrom": 0.094, "dopants": {"Mg": {"effective_coordination_number": 4.37, "oxygen_bond_angstrom": 1.991, "share_of_its_oxygens_on_Si": 0.78, "share_of_its_oxygens_on_Hf": 0.33}, "Pm": {"effective_coordination_number": 5.24, "oxygen_bond_angstrom": 2.36, "share_of_its_oxygens_on_Si": 0.73, "share_of_its_oxygens_on_Hf": 0.38}}, "Si_O_Si_bridges": 37, "oxygens_on_one_Si": 22, "O_O_bonds": 0}, "structure_from_the_learned_potentials": {"cell_angstrom": [10.5, 10.5, 29.0], "elements": "O O O O O O O O Si O Si O O O Si O Si O O Si O Si O O Si Si Si O O O Si O O O Si O Si O O O Si O O O O O O O O Si Si Si Si O Si O O O O Si O O Si O Si O Si O O O Si Si Hf O O Hf Hf O O O O Hf O O O O O Hf O Hf O O O O Hf O O Hf O Hf O Hf O O O O O O Hf O O O O Hf Hf Hf O Hf O O Hf O O O Hf O Hf O O O Hf Hf O O Hf O Hf O O O Hf O Hf O O O O Pm O Pm Pm Pm O Mg O Mg O O O Pm Pm O O", "tags": "0010101011011011001010000001111001010101011010001010001011110011101010112121222212122121111211212112121222112222121121221121221221221121111212111111111111111111111", "positions_angstrom": [[5.346, 7.885, 5.524], [6.791, 5.822, 5.924], [6.02, 0.549, 10.121], [0.037, 2.566, 6.74], [8.278, 1.276, 13.522], [3.437, 4.273, 8.159], [6.439, 6.801, 11.719], [1.665, 0.792, 5.772], [5.329, 3.265, 13.199], [0.045, 1.24, 14.925], [1.586, 2.216, 6.534], [7.319, 4.944, 10.026], [0.656, 9.768, 10.065], [2.336, 8.826, 7.27], [7.181, 10.28, 9.34], [1.8, 3.472, 10.006], [7.77, 0.373, 6.372], [4.191, 5.452, 5.9], [2.202, 1.402, 17.834], [1.474, 7.513, 7.746], [7.962, 1.056, 16.015], [8.383, 5.905, 6.194], [7.542, 0.557, 7.968], [5.347, 9.317, 7.72], [9.937, 8.491, 5.984], [5.214, 8.133, 8.835], [2.143, 9.734, 5.909], [4.566, 1.907, 17.149], [6.465, 4.353, 12.701], [4.161, 8.207, 9.968], [10.054, 0.282, 10.648], [5.153, 6.782, 7.919], [8.458, 3.424, 8.059], [3.891, 0.18, 11.66], [2.932, 2.97, 8.974], [5.766, 2.262, 14.413], [5.375, 6.476, 6.322], [7.414, 9.506, 12.511], [8.534, 5.994, 7.819], [1.524, 8.092, 12.014], [9.028, 3.075, 6.561], [9.112, 3.389, 15.072], [9.878, 4.515, 9.835], [8.937, 9.77, 6.073], [3.878, 3.906, 13.649], [9.098, 7.178, 5.447], [3.725, 9.862, 5.468], [1.899, 6.135, 6.967], [8.566, 10.351, 10.174], [8.52, 4.809, 8.929], [6.269, 5.26, 11.278], [2.922, 4.879, 6.728], [5.168, 9.394, 6.092], [10.449, 7.977, 7.438], [5.012, 7.874, 14.986], [0.84, 8.941, 5.205], [4.722, 5.067, 10.888], [10.283, 1.854, 10.413], [6.782, 8.641, 9.452], [3.444, 0.779, 16.9], [6.382, 10.398, 5.658], [2.355, 1.893, 7.92], [0.642, 8.171, 10.609], [4.11, 2.192, 9.684], [8.979, 1.782, 14.935], [8.192, 1.866, 5.864], [4.717, 1.24, 10.788], [2.261, 3.598, 5.936], [1.49, 7.352, 9.392], [8.988, 4.465, 5.709], [0.3, 3.419, 10.636], [8.68, 10.226, 13.169], [3.995, 2.43, 23.37], [9.351, 9.717, 17.734], [2.706, 4.183, 23.74], [2.758, 8.139, 17.674], [1.329, 4.182, 22.27], [0.207, 9.432, 21.974], [7.987, 5.925, 21.78], [7.981, 9.427, 21.779], [6.013, 4.128, 16.391], [3.991, 9.43, 23.371], [7.098, 5.739, 18.102], [5.46, 5.931, 21.972], [5.145, 7.68, 23.791], [6.974, 4.233, 20.201], [2.733, 9.43, 21.788], [5.862, 4.16, 18.465], [4.286, 5.47, 17.991], [0.555, 4.344, 18.062], [7.165, 2.582, 18.229], [7.951, 7.679, 23.732], [9.271, 0.698, 19.847], [6.669, 0.288, 20.186], [1.328, 7.683, 22.272], [9.347, 7.672, 19.43], [2.7, 0.68, 23.742], [0.386, 0.545, 18.557], [1.201, 9.145, 18.454], [3.997, 5.93, 23.368], [9.483, 4.46, 19.652], [6.58, 4.182, 22.265], [4.164, 0.624, 19.985], [10.392, 7.683, 23.795], [5.147, 4.181, 23.793], [2.703, 7.683, 23.744], [10.163, 2.49, 18.188], [1.744, 4.131, 19.8], [9.24, 9.43, 23.363], [2.737, 5.934, 21.787], [0.209, 2.433, 21.974], [5.456, 9.432, 21.975], [4.28, 3.817, 19.802], [9.242, 2.431, 23.364], [5.145, 9.5, 19.488], [7.816, 9.488, 16.304], [5.143, 0.682, 23.795], [3.055, 2.136, 19.727], [7.95, 0.683, 23.728], [10.39, 0.681, 23.792], [10.249, 7.715, 17.509], [9.156, 9.46, 14.522], [7.953, 4.184, 23.741], [6.736, 7.862, 20.17], [6.573, 0.682, 22.263], [7.984, 2.439, 21.78], [8.151, 9.473, 19.62], [0.212, 5.933, 21.979], [10.394, 4.18, 23.794], [1.4, 0.963, 20.198], [1.326, 0.682, 22.27], [9.241, 5.929, 23.366], [6.029, 9.118, 15.354], [5.797, 6.473, 14.877], [6.576, 7.682, 22.262], [3.828, 7.77, 19.411], [3.207, 5.657, 19.629], [6.731, 9.439, 18.067], [3.926, 9.855, 17.678], [2.735, 2.428, 21.788], [8.193, 6.024, 19.697], [5.457, 2.432, 21.974], [8.519, 2.636, 19.641], [1.697, 6.4, 18.401], [0.446, 3.688, 12.223], [4.192, 8.376, 13.668], [9.825, 5.705, 17.312], [1.263, 9.443, 14.169], [10.061, 10.399, 12.278], [1.106, 3.188, 14.276], [3.705, 6.931, 11.675], [7.814, 5.45, 15.739], [8.566, 7.656, 16.357], [7.798, 8.034, 11.151], [2.971, 0.389, 15.392], [6.325, 2.179, 16.325], [9.648, 7.691, 10.84], [1.665, 4.148, 16.364], [3.856, 7.521, 16.093], [3.955, 5.014, 15.764], [5.365, 0.07, 13.421], [1.167, 8.115, 16.081], [5.328, 2.192, 11.966]]}, "structure_after_r2SCAN": {"cell_angstrom": [10.5, 10.5, 29.0], "elements": "O O O O O O O O Si O Si O O O Si O Si O O Si O Si O O Si Si Si O O O Si O O O Si O Si O O O Si O O O O O O O O Si Si Si Si O Si O O O O Si O O Si O Si O Si O O O Si Si Hf O O Hf Hf O O O O Hf O O O O O Hf O Hf O O O O Hf O O Hf O Hf O Hf O O O O O O Hf O O O O Hf Hf Hf O Hf O O Hf O O O Hf O Hf O O O Hf Hf O O Hf O Hf O O O Hf O Hf O O O O Pm O Pm Pm Pm O Mg O Mg O O O Pm Pm O O", "tags": "0010101011011011001010000001111001010101011010001010001011110011101010112121222212122121111211212112121222112222121121221121221221221121111212111111111111111111111", "positions_angstrom": [[5.346, 7.885, 5.524], [6.791, 5.822, 5.924], [5.944, 0.39, 10.076], [0.037, 2.566, 6.74], [8.62, 1.375, 13.326], [3.437, 4.273, 8.159], [6.43, 6.795, 11.632], [1.665, 0.792, 5.772], [5.496, 3.101, 13.097], [0.42, 1.234, 14.693], [1.586, 2.216, 6.534], [7.284, 4.921, 9.984], [0.676, 9.724, 9.875], [2.336, 8.826, 7.27], [7.181, 10.231, 9.308], [1.804, 3.495, 9.983], [7.77, 0.373, 6.372], [4.191, 5.452, 5.9], [2.523, 1.299, 17.446], [1.474, 7.513, 7.746], [8.344, 0.988, 15.776], [8.383, 5.905, 6.194], [7.542, 0.557, 7.968], [5.347, 9.317, 7.72], [9.937, 8.491, 5.984], [5.214, 8.133, 8.835], [2.143, 9.734, 5.909], [4.908, 1.822, 16.969], [6.524, 4.286, 12.618], [4.146, 8.291, 9.941], [10.112, 0.278, 10.468], [5.153, 6.782, 7.919], [8.458, 3.424, 8.059], [3.796, 0.243, 11.675], [2.932, 2.97, 8.974], [5.988, 2.049, 14.239], [5.375, 6.476, 6.322], [7.511, 9.597, 12.445], [8.534, 5.994, 7.819], [1.628, 8.143, 11.932], [9.028, 3.075, 6.561], [9.433, 3.394, 14.986], [9.86, 4.515, 9.866], [8.937, 9.77, 6.073], [4.011, 3.651, 13.599], [9.098, 7.178, 5.447], [3.725, 9.862, 5.468], [1.899, 6.135, 6.967], [8.585, 10.347, 10.112], [8.52, 4.809, 8.929], [6.252, 5.24, 11.239], [2.922, 4.879, 6.728], [5.168, 9.394, 6.092], [10.449, 7.977, 7.438], [5.353, 7.783, 14.726], [0.84, 8.941, 5.205], [4.682, 5.065, 10.929], [10.319, 1.853, 10.262], [6.812, 8.586, 9.418], [3.806, 0.703, 16.571], [6.382, 10.398, 5.658], [2.355, 1.893, 7.92], [0.686, 8.177, 10.552], [4.114, 2.19, 9.674], [9.351, 1.806, 14.738], [8.192, 1.866, 5.864], [4.697, 1.18, 10.734], [2.261, 3.598, 5.936], [1.515, 7.309, 9.378], [8.988, 4.465, 5.709], [0.31, 3.4, 10.616], [8.849, 10.298, 12.982], [4.378, 2.339, 23.009], [9.668, 9.638, 17.397], [3.089, 4.092, 23.379], [3.063, 8.067, 17.345], [1.712, 4.091, 21.909], [0.59, 9.341, 21.612], [8.37, 5.834, 21.418], [8.364, 9.336, 21.418], [6.345, 4.012, 16.068], [4.374, 9.339, 23.009], [7.45, 5.624, 17.752], [5.843, 5.84, 21.611], [5.528, 7.589, 23.43], [7.35, 4.157, 19.854], [3.116, 9.339, 21.426], [6.21, 4.041, 18.148], [4.66, 5.366, 17.677], [0.913, 4.294, 17.69], [7.543, 2.49, 17.916], [8.334, 7.588, 23.37], [9.627, 0.623, 19.509], [7.02, 0.189, 19.843], [1.711, 7.592, 21.91], [9.7, 7.595, 19.068], [3.083, 0.589, 23.38], [0.725, 0.47, 18.213], [1.52, 9.073, 18.114], [4.38, 5.839, 23.007], [9.864, 4.41, 19.299], [6.963, 4.09, 21.904], [4.514, 0.538, 19.656], [10.775, 7.592, 23.434], [5.53, 4.09, 23.431], [3.086, 7.592, 23.382], [10.536, 2.429, 17.849], [2.113, 4.036, 19.417], [9.623, 9.339, 23.001], [3.12, 5.843, 21.425], [0.592, 2.341, 21.613], [5.839, 9.341, 21.614], [4.645, 3.734, 19.505], [9.625, 2.34, 23.002], [5.475, 9.412, 19.146], [8.113, 9.42, 15.988], [5.526, 0.59, 23.433], [3.429, 2.052, 19.334], [8.333, 0.592, 23.366], [10.773, 0.59, 23.43], [10.556, 7.655, 17.132], [9.434, 9.476, 14.269], [8.336, 4.092, 23.379], [7.117, 7.745, 19.823], [6.956, 0.591, 21.901], [8.367, 2.348, 21.418], [8.504, 9.397, 19.266], [0.595, 5.842, 21.618], [10.777, 4.088, 23.432], [1.77, 0.892, 19.833], [1.71, 0.591, 21.908], [9.624, 5.838, 23.004], [6.271, 9.095, 15.1], [6.186, 6.413, 14.677], [6.959, 7.591, 21.9], [4.171, 7.679, 19.065], [3.559, 5.572, 19.283], [7.054, 9.347, 17.754], [4.253, 9.763, 17.325], [3.118, 2.337, 21.427], [8.549, 5.958, 19.338], [5.84, 2.341, 21.613], [8.92, 2.575, 19.29], [2.049, 6.319, 18.056], [0.518, 3.603, 12.202], [4.522, 8.256, 13.404], [10.152, 5.646, 16.966], [1.356, 9.498, 13.889], [10.222, 10.382, 12.078], [1.623, 3.069, 14.042], [3.774, 7.0, 11.581], [8.152, 5.356, 15.531], [8.865, 7.583, 15.993], [7.843, 8.014, 11.13], [3.407, 0.359, 15.024], [6.678, 2.064, 16.075], [9.708, 7.691, 10.861], [2.082, 4.141, 16.024], [4.156, 7.376, 15.777], [4.374, 4.993, 15.509], [5.414, -0.006, 13.28], [1.469, 8.129, 15.731], [5.484, 2.078, 11.843]]}, "notes_on_the_results": {"known_limit": "Where our DFT code holds a lanthanide's 4f shell in the core, it uses pslibrary's PAW files with an added f projector. That projector was set by agreement with VASP, so a repeat in VASP isn't wholly independent. "}, "run_times": ["melt and quench of 2 cells with the learned potential PET-MAD, 64 runs (163 atoms): 2,687 to 6,973 s each on 4 vCPUs (AMD EPYC, Intel Xeon).", "r²SCAN relaxation in our DFT code, 128 runs (163 atoms): 160 to 1,145 s each on 16 vCPUs (AMD EPYC, Intel Xeon).", "HSE06 single point in our DFT code, 4 runs (163 atoms): 549 to 961 s each on 16 vCPUs (AMD EPYC, Intel Xeon)."]}